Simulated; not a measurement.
{"formula": "LaCrGeO5", "space_group": "Pbam", "property": "effective masses", "method": {"name": "r²SCAN+U without spin–orbit coupling or phonons, as the bare bands' conductivity masses, averaged over each edge's carriers at 300 K", "program": "The DFT code and BoltzTraP2 26.3.1"}, "notes": ["A carrier's mass is the harmonic mean over directions.", "The distance to the next band is the least at one k-point, among the states within 0.1 eV of the edge.", "The moments are held in their order, which a real crystal may have lost at 300 K. Another order, even of nearly the same energy, can halve or double a heavy mass.", "Values are capped at 50 mₑ. A heavier mass is only rough, and the interpolation's noise can make it far too light.", "These masses can depend strongly on the U, and with the same U two codes differed by a quarter in one of our tests. Real carriers in such a crystal may hop as small polarons, which are left out.", "The remaining notes are on the crystal's structure and ground state.", "In our tests on oxides, the gap in r²SCAN with a U missed measured ones by 0.5 eV on average, and was about as often too wide as too narrow.", "r²SCAN+U can choose the wrong magnetic order, or give one to a crystal that really has none."], "caution": "Some of these results are doubtful; see the notes after them.", "structure": {"cell": {"a": 7.658, "b": 8.616, "c": 5.8}, "sites": [["La", "4g", 0.1476, 0.3249, 0], ["Cr", "4e", 0, 0, 0.2591], ["Ge", "4h", 0.1132, 0.6412, 0.5], ["O", "4f", 0, 0.5, 0.2949], ["O", "4g", 0.1573, 0.0499, 0], ["O", "4h", 0.168, 0.0729, 0.5], ["O", "8i", 0.0987, 0.7826, 0.2635]], "relaxed_in": "r²SCAN+U (U = 1 eV on Cr)", "starting_structure": "a guess, made by putting other elements into another crystal's structure, and relaxing or resizing it with learned potentials"}, "values": {"electron_mass_mₑ": 1.2, "electron_masses_by_direction_mₑ": {"along b": 0.68, "along a": 1.3, "along c": 3.7}, "electron_density_of_states_mass_mₑ": 1.3, "effective_density_of_conduction_states_at_300_K_per_cm3": 3.6e+19, "distance_to_the_next_conduction_band_of_its_spin_eV": 0.21, "hole_mass_mₑ": 5.6, "hole_masses_by_direction_mₑ": {"along a": 3.5, "along b": 4.0, "along c": "over 50"}, "hole_density_of_states_mass_mₑ": 6.2, "effective_density_of_valence_states_at_300_K_per_cm3": 3.8e+20, "distance_to_the_next_valence_band_of_its_spin_eV": 0.0}, "ground_state": {"method": "r²SCAN+U", "program": "dft", "energy_above_hull_meV_per_atom": 0, "magnetic_order": "antiferromagnetic"}, "notes_on_the_results": {"notes": ["Holes: 3.53 mₑ along a, 4.04 along b and 1200 along c, with a harmonic mean of 5.64. Their density-of-states mass, with all bands and valleys, is 6.15 mₑ. At the edge's own wavevector, the next band of its spin lies 0.04 eV lower. Among the states within 0.1 eV of the edge, that vertical distance falls to zero.", "The magnetic cell is twice as large as the crystal's primitive cell. That folds the bands, so the next band can be the same one, brought from another wavevector.", "The remaining notes are on the crystal's structure and ground state.", "In rougher runs, whose k-points may differ, another magnetic order lies only 2.0 meV per Cr above the one that is given, and has a gap in r²SCAN+U that is about 0.4 eV wider."], "on_the_method": {"known_error": "We have no test on magnets or on bands as narrow as its holes', whose masses depend strongly on the functional and the U, and whose real carriers often hop as small polarons."}}, "run_times": {"this_property": ["r²SCAN+U single point with band energies, 8 runs (64 atoms, 64 k-points, spin-polarised): from 67 s (bands at 20 k-points) to 7.0 min (bands at 160 k-points) on 16 vCPUs (AMD EPYC), summing to 38 min.", "BoltzTraP2, band interpolation and Boltzmann transport (64 atoms, 20 bands, 354 irreducible k-points): 3 s on 4 vCPUs (AMD EPYC).", "Together these used 10 vCPU-hours."]}}